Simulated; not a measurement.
{"formula": "MoFe4Rh", "space_group": "F-43m", "property": "electric field gradients and quadrupole couplings", "method": {"name": "r²SCAN", "program": "dft", "known_error": "In our tests on 74 crystals, none a known magnet or with a U, 83 quadrupole couplings lay typically 10% from the measured ones, but small ones can be far off, and in four salts with nearly degenerate d orbitals Fe's Mössbauer splittings were mostly 1.6 to 3 times too large."}, "notes": ["The gradients are for atoms at rest. Vzz is the tensor's principal value of largest size.", "The gradients are those of the magnetic state, whose order, uneven filling of the orbitals or slight distortion can give a site a gradient or an asymmetry that the structure's symmetry forbids. Where it makes a site's atoms differ, the largest is given.", "The remaining notes are on the crystal's structure and ground state.", "r²SCAN puts the magnetic metals Cr, Fe and Co too low in energy beside many of their compounds, so one that has been made can seem unstable, most of all where that element is among its competing phases.", "r²SCAN can give a metal moments that are too large, or that the real one lacks, and can choose the wrong order."], "structure": {"cell": {"a": 6.713}, "sites": [["Mo", "4a", 0, 0, 0], ["Fe", "16e", 0.6254, 0.6254, 0.6254], ["Rh", "4c", 0.25, 0.25, 0.25]], "relaxed_in": "r²SCAN", "starting_structure": "a calculated one from the Alexandria database"}, "values": {"sites": {"Mo": {"Vzz_1e21_V_per_m2": 0.0}, "Fe": {"Vzz_1e21_V_per_m2": -5.34, "asymmetry": 0.0, "Vzz_axis": "along ⟨111⟩"}, "Rh": {"Vzz_1e21_V_per_m2": 0.0}}}, "ground_state": {"method": "r²SCAN", "program": "dft", "energy_above_hull_meV_per_atom": 173, "magnetic_order": "ferrimagnetic"}, "notes_on_the_results": {"notes": ["Among the atoms of Fe, Vzz lies along 4 different directions.", "By Löwdin's projections, Fe's d orbitals hold 6.75 electrons, and dxy + dx²−y² − (dxz + dyz)/2 − dz² is −0.13, with z along the axis of Vzz. These counts move charge from anions to cations, so they compare only between sites with like neighbours, and to about 0.03 electron. A positive imbalance makes Vzz more positive, but uneven p orbitals, which aren't counted, often outweigh it."]}, "run_times": {"this_property": ["r²SCAN single point with electric field gradients, 2 runs (6 atoms, spin-polarised): 1.7 min (14×14×14 k-mesh) and 2.5 min (17×17×17 k-mesh) on 4 vCPUs (Intel Xeon).", "r²SCAN single point (6 atoms, 11×11×11 k-mesh, spin-polarised): 65 s on 4 vCPUs (Intel Xeon).", "Together these used 21 vCPU-minutes."]}}